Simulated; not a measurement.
{"series": "Guests on Ga's site in GaAs (F-43m)", "what_changes": "the guest", "about": "These values are gathered from the members' own records, and the series may have further members that aren't given here. A pair of members is compared in the methods that have both. The methods disagree on it if two put it in opposite orders, each by more than any stated margin, and it's otherwise too close to tell if one is within that margin. Signs are counted likewise. A percentage is null where the mean size is within the margin. Agreement between methods doesn't show that they're right.", "quantities": [{"quantity": "the donor level, at which it stops being positive, in eV below the conduction-band bottom", "methods_and_checks": ["Each member is one guest atom in a supercell at one k-point, corrected for the cell's size, and usually by a larger cell in r²SCAN, which in narrow gaps has four. With VASP its structures were searched for in PBEsol and relaxed in r²SCAN, with rVV10 where that is named. The hybrids HSE06 and DD-RSH-CAM, in our DFT code, start mainly from those and from each other's, and r²SCAN's levels are set against HSE06's band edges, so the three aren't independent. Spin–orbit coupling is left out. Where an element has several sites, members may be on different ones. A value that isn't settled is left out, and the members' own records have further doubts. On 104 measured levels r²SCAN was 14% of the gap off on average, which passed our mark. It missed on 3d metals on a site and in Ge. On 105 measured levels HSE06 was 13% of the gap off on average, which passed our mark. It missed on 3d metals on a site, on interstitials and in Ge. On 98 measured levels DD-RSH-CAM was 16% of the gap off on average, which passed our mark. It missed on 3d metals on a site, on interstitials, in Ge, on single acceptors, on interstitial hydrogen and on 3d metals. The tests of the method as it's run here weren't blind: the calculation, and our rules for which values count, were refined after results on those cases had been seen, though nothing was fitted to them. In earlier blind tests against measurement, all three passed our mark on hydrogen and missed it on single donors, and r²SCAN passed it on 3d metals and missed it on single acceptors. A level in the gap is never negative, so the tally of signs says nothing here."], "members": [{"member": "Li", "note": "None is counted, though there may be one, in each method."}, {"member": "Be", "note": "None was found in each method."}, {"member": "B", "note": "None was found in each method."}, {"member": "C", "r²SCAN": 0.45, "HSE06": 0.3, "DD-RSH-CAM": 0.55}, {"member": "Na", "note": "None is counted, though there may be one, in each method."}, {"member": "Mg", "note": "None was found in each method."}, {"member": "Al", "note": "None was found in each method."}, {"member": "Si", "note": "A hydrogen-like model gives it in each method.", "r²SCAN": 0.01, "HSE06": 0.0, "DD-RSH-CAM": 0.0}, {"member": "P", "r²SCAN": 0.45, "HSE06": 0.39, "DD-RSH-CAM": 0.6}, {"member": "K", "note": "None is counted, though there may be one, in each method."}, {"member": "Ca", "note": "A spread carrier makes it less sure in HSE06 and DD-RSH-CAM.", "r²SCAN": 1.21, "HSE06": 1.35, "DD-RSH-CAM": 1.45}, {"member": "Sc", "note": "None was found in each method."}, {"member": "Ti", "r²SCAN": 0.8, "HSE06": 1.09, "DD-RSH-CAM": 1.42}, {"member": "V", "note": "None was found in HSE06 and DD-RSH-CAM. None is counted, though there may be one, in r²SCAN."}, {"member": "Cr", "note": "It isn't settled in DD-RSH-CAM.", "r²SCAN": 1.08, "HSE06": 1.27}, {"member": "Mn", "note": "None was found in HSE06 and DD-RSH-CAM. None is counted, though there may be one, in r²SCAN."}, {"member": "Fe", "note": "None was found in each method."}, {"member": "Co", "note": "None was found in HSE06 and DD-RSH-CAM. None is counted, though there may be one, in r²SCAN."}, {"member": "Ni", "note": "None was found in each method."}, {"member": "Cu", "note": "None was found in HSE06 and DD-RSH-CAM. None is counted, though there may be one, in r²SCAN."}, {"member": "Zn", "note": "None was found in each method."}, {"member": "Ge", "note": "A hydrogen-like model gives it in each method.", "r²SCAN": 0.01, "HSE06": 0.0, "DD-RSH-CAM": 0.0}, {"member": "Sr", "note": "None is counted, though there may be one, in r²SCAN and HSE06.", "DD-RSH-CAM": 1.52}, {"member": "Y", "note": "None was found in r²SCAN and HSE06. None is counted, though there may be one, in DD-RSH-CAM."}, {"member": "Zr", "r²SCAN": 0.3, "HSE06": 0.31, "DD-RSH-CAM": 0.48}, {"member": "Nb", "r²SCAN": 1.06, "HSE06": 1.09, "DD-RSH-CAM": 1.3}, {"member": "Mo", "r²SCAN": 0.4, "HSE06": 0.49, "DD-RSH-CAM": 0.69}, {"member": "Ru", "note": "It was also given starting structures that our other runs suggested, which other members may have lacked.", "r²SCAN": 0.71, "HSE06": 0.77, "DD-RSH-CAM": 0.98}, {"member": "Rh", "note": "It was also given starting structures that our other runs suggested, which other members may have lacked.", "r²SCAN": 0.89, "HSE06": 0.99, "DD-RSH-CAM": 1.18}, {"member": "Ag", "note": "None was found in r²SCAN. None is counted, though there may be one, in HSE06 and DD-RSH-CAM."}, {"member": "Cd", "note": "None was found in each method."}, {"member": "In", "note": "None was found in each method."}, {"member": "Sn", "note": "A hydrogen-like model gives it in each method.", "r²SCAN": 0.01, "HSE06": 0.0, "DD-RSH-CAM": 0.0}, {"member": "Sb", "r²SCAN": 0.26, "HSE06": 0.23, "DD-RSH-CAM": 0.47}, {"member": "Ba", "r²SCAN": 1.12, "HSE06": 1.06, "DD-RSH-CAM": 1.21}, {"member": "Ce", "r²SCAN": 1.12, "HSE06": 1.23, "DD-RSH-CAM": 1.38}, {"member": "Er", "note": "None was found in r²SCAN and HSE06. None is counted, though there may be one, in DD-RSH-CAM. Its 4f electrons are held in the core."}, {"member": "Hf", "r²SCAN": 0.09, "HSE06": 0.06, "DD-RSH-CAM": 0.24}, {"member": "Ta", "r²SCAN": 0.82, "HSE06": 0.8, "DD-RSH-CAM": 1.01}, {"member": "W", "r²SCAN": 0.46, "HSE06": 0.46, "DD-RSH-CAM": 0.67}, {"member": "Re", "r²SCAN": 1.09, "HSE06": 1.11, "DD-RSH-CAM": 1.29}, {"member": "Ir", "note": "It was also given starting structures that our other runs suggested, which other members may have lacked.", "r²SCAN": 0.81, "HSE06": 0.88, "DD-RSH-CAM": 1.07}, {"member": "Pt", "note": "It isn't settled in r²SCAN.", "HSE06": 1.06, "DD-RSH-CAM": 1.23}, {"member": "Au", "note": "None was found in HSE06. None is counted, though there may be one, in r²SCAN and DD-RSH-CAM."}, {"member": "Pb", "r²SCAN": 0.15, "HSE06": 0.02, "DD-RSH-CAM": 0.17}, {"member": "Bi", "r²SCAN": 0.58, "HSE06": 0.55, "DD-RSH-CAM": 0.74}], "agreement": {"margin": 0.05, "all methods": {"on_each_member's_sign": {"agree": 20, "disagree": 0, "too_close_to_tell": 4}, "on_each_pair's_order": {"agree": 234, "disagree": 6, "too_close_to_tell": 35}}, "DD-RSH-CAM against HSE06": {"on_each_member's_sign": {"agree": 19, "disagree": 0, "too_close_to_tell": 4}, "on_each_pair's_order": {"agree": 226, "disagree": 0, "too_close_to_tell": 27}, "mean_difference": 0.169, "mean_absolute_difference_as_percent_of_the_mean_size": 27.3, "mean_absolute_difference_in_changes_between_members_as_percent_of_their_mean_size": 15.8}, "r²SCAN against HSE06": {"on_each_member's_sign": {"agree": 19, "disagree": 0, "too_close_to_tell": 4}, "on_each_pair's_order": {"agree": 221, "disagree": 1, "too_close_to_tell": 31}, "mean_difference": -0.0248, "mean_absolute_difference_as_percent_of_the_mean_size": 11.4, "mean_absolute_difference_in_changes_between_members_as_percent_of_their_mean_size": 20.2}}}, {"quantity": "the acceptor level, at which it turns negative, in eV above the valence-band top", "methods_and_checks": ["Each member is one guest atom in a supercell at one k-point, corrected for the cell's size, and usually by a larger cell in r²SCAN, which in narrow gaps has four. With VASP its structures were searched for in PBEsol and relaxed in r²SCAN, with rVV10 where that is named. The hybrids HSE06 and DD-RSH-CAM, in our DFT code, start mainly from those and from each other's, and r²SCAN's levels are set against HSE06's band edges, so the three aren't independent. Spin–orbit coupling is left out. Where an element has several sites, members may be on different ones. A value that isn't settled is left out, and the members' own records have further doubts. On 104 measured levels r²SCAN was 14% of the gap off on average, which passed our mark. It missed on 3d metals on a site and in Ge. On 105 measured levels HSE06 was 13% of the gap off on average, which passed our mark. It missed on 3d metals on a site, on interstitials and in Ge. On 98 measured levels DD-RSH-CAM was 16% of the gap off on average, which passed our mark. It missed on 3d metals on a site, on interstitials, in Ge, on single acceptors, on interstitial hydrogen and on 3d metals. The tests of the method as it's run here weren't blind: the calculation, and our rules for which values count, were refined after results on those cases had been seen, though nothing was fitted to them. In earlier blind tests against measurement, all three passed our mark on hydrogen and missed it on single donors, and r²SCAN passed it on 3d metals and missed it on single acceptors. A level in the gap is never negative, so the tally of signs says nothing here."], "members": [{"member": "Li", "note": "A hydrogen-like model gives it in r²SCAN. It isn't settled in HSE06 and DD-RSH-CAM.", "r²SCAN": 0.03}, {"member": "Be", "note": "A hydrogen-like model gives it in each method.", "r²SCAN": 0.03, "HSE06": 0.03, "DD-RSH-CAM": 0.03}, {"member": "B", "note": "None was found in each method."}, {"member": "C", "note": "None was found in HSE06.", "r²SCAN": 1.24, "DD-RSH-CAM": 1.33}, {"member": "Na", "note": "A spread carrier makes it less sure in HSE06 and DD-RSH-CAM. It isn't settled in r²SCAN.", "HSE06": 0.3, "DD-RSH-CAM": 0.4}, {"member": "Mg", "note": "A hydrogen-like model gives it in each method.", "r²SCAN": 0.03, "HSE06": 0.03, "DD-RSH-CAM": 0.03}, {"member": "Al", "note": "None was found in each method."}, {"member": "Si", "note": "None was found in each method."}, {"member": "P", "note": "None was found in each method."}, {"member": "K", "r²SCAN": 0.44, "HSE06": 0.52, "DD-RSH-CAM": 0.59}, {"member": "Ca", "note": "A spread carrier makes it less sure in HSE06 and DD-RSH-CAM.", "r²SCAN": 0.15, "HSE06": 0.25, "DD-RSH-CAM": 0.37}, {"member": "Sc", "note": "None was found in each method."}, {"member": "Ti", "r²SCAN": 1.18, "HSE06": 1.2, "DD-RSH-CAM": 1.19}, {"member": "V", "r²SCAN": 1.34, "HSE06": 1.25, "DD-RSH-CAM": 1.17}, {"member": "Cr", "r²SCAN": 0.81, "HSE06": 0.63, "DD-RSH-CAM": 0.48}, {"member": "Mn", "note": "A spread carrier makes it less sure in HSE06 and DD-RSH-CAM.", "r²SCAN": 0.24, "HSE06": 0.22, "DD-RSH-CAM": 0.23}, {"member": "Fe", "r²SCAN": 0.66, "HSE06": 0.37, "DD-RSH-CAM": 0.42}, {"member": "Co", "note": "A spread carrier makes it less sure in HSE06 and DD-RSH-CAM.", "r²SCAN": 0.19, "HSE06": 0.14, "DD-RSH-CAM": 0.17}, {"member": "Ni", "note": "A spread carrier makes it less sure in HSE06 and DD-RSH-CAM.", "r²SCAN": 0.45, "HSE06": 0.36, "DD-RSH-CAM": 0.32}, {"member": "Cu", "note": "A spread carrier makes it less sure in HSE06 and DD-RSH-CAM.", "r²SCAN": 0.2, "HSE06": 0.21, "DD-RSH-CAM": 0.24}, {"member": "Zn", "note": "A hydrogen-like model gives it in each method.", "r²SCAN": 0.03, "HSE06": 0.03, "DD-RSH-CAM": 0.03}, {"member": "Ge", "note": "None was found in each method."}, {"member": "Sr", "note": "It rests on a trapped carrier's orbital in r²SCAN.", "r²SCAN": 0.6, "HSE06": 0.51, "DD-RSH-CAM": 0.59}, {"member": "Y", "note": "None was found in r²SCAN and HSE06. None is counted, though there may be one, in DD-RSH-CAM."}, {"member": "Zr", "note": "None was found in each method."}, {"member": "Nb", "note": "None was found in each method."}, {"member": "Mo", "r²SCAN": 1.05, "HSE06": 1.14, "DD-RSH-CAM": 1.26}, {"member": "Ru", "note": "It was also given starting structures that our other runs suggested, which other members may have lacked.", "r²SCAN": 1.08, "HSE06": 1.03, "DD-RSH-CAM": 1.01}, {"member": "Rh", "note": "It was also given starting structures that our other runs suggested, which other members may have lacked.", "r²SCAN": 0.73, "HSE06": 0.64, "DD-RSH-CAM": 0.52}, {"member": "Ag", "note": "A spread carrier makes it less sure in HSE06 and DD-RSH-CAM.", "r²SCAN": 0.36, "HSE06": 0.31, "DD-RSH-CAM": 0.37}, {"member": "Cd", "note": "A hydrogen-like model gives it in r²SCAN. A spread carrier makes it less sure in HSE06 and DD-RSH-CAM.", "r²SCAN": 0.03, "HSE06": 0.22, "DD-RSH-CAM": 0.29}, {"member": "In", "note": "None was found in each method."}, {"member": "Sn", "note": "None was found in each method."}, {"member": "Sb", "note": "None was found in each method."}, {"member": "Ba", "r²SCAN": 0.64, "HSE06": 0.61, "DD-RSH-CAM": 0.69}, {"member": "Ce", "note": "None was found in each method."}, {"member": "Er", "note": "None was found in r²SCAN and HSE06. None is counted, though there may be one, in DD-RSH-CAM. Its 4f electrons are held in the core."}, {"member": "Hf", "note": "None was found in each method."}, {"member": "Ta", "note": "None was found in each method."}, {"member": "W", "r²SCAN": 1.24, "HSE06": 1.31, "DD-RSH-CAM": 1.4}, {"member": "Re", "note": "None was found in r²SCAN and HSE06.", "DD-RSH-CAM": 1.51}, {"member": "Ir", "note": "It was also given starting structures that our other runs suggested, which other members may have lacked.", "r²SCAN": 0.88, "HSE06": 0.84, "DD-RSH-CAM": 0.84}, {"member": "Pt", "r²SCAN": 0.76, "HSE06": 0.7, "DD-RSH-CAM": 0.74}, {"member": "Au", "r²SCAN": 0.46, "HSE06": 0.51, "DD-RSH-CAM": 0.56}, {"member": "Pb", "note": "None was found in r²SCAN and HSE06.", "DD-RSH-CAM": 1.55}, {"member": "Bi", "note": "None was found in each method."}], "agreement": {"margin": 0.05, "all methods": {"on_each_member's_sign": {"agree": 22, "disagree": 0, "too_close_to_tell": 4}, "on_each_pair's_order": {"agree": 268, "disagree": 18, "too_close_to_tell": 38}}, "r²SCAN against DD-RSH-CAM": {"on_each_member's_sign": {"agree": 21, "disagree": 0, "too_close_to_tell": 4}, "on_each_pair's_order": {"agree": 250, "disagree": 17, "too_close_to_tell": 33}, "mean_difference": -0.002, "mean_absolute_difference_as_percent_of_the_mean_size": 17.1, "mean_absolute_difference_in_changes_between_members_as_percent_of_their_mean_size": 33.2}, "HSE06 against DD-RSH-CAM": {"on_each_member's_sign": {"agree": 22, "disagree": 0, "too_close_to_tell": 3}, "on_each_pair's_order": {"agree": 264, "disagree": 8, "too_close_to_tell": 28}, "mean_difference": -0.0232, "mean_absolute_difference_as_percent_of_the_mean_size": 10.2, "mean_absolute_difference_in_changes_between_members_as_percent_of_their_mean_size": 17.1}}}, {"quantity": "formation energy from the elements at 0 K, with the Fermi level in mid-gap, in eV", "methods_and_checks": ["The guest comes from its element at 0 K, and any atom that it replaces returns to its own, so no compound limits their chemical potentials. The Fermi level is in the middle of HSE06's gap, and each method has its own lowest charge there. The elements have r²SCAN's structures and magnetic orders in each method, but for weak moments and moves worth under 0.05 eV, and any change that r²SCAN found in a larger supercell is added in each. Unless it's noted otherwise, the r²SCAN and rev-vdW-DF2 values are VASP's, shifted by our DFT code's difference from it on single points in r²SCAN. The HSE06 value comes from the same code and supercells as its levels, with no dispersion forces. The rev-vdW-DF2 value comes from single points in VASP on r²SCAN's structures and spins, at each charge within 0.5 eV of the lowest in r²SCAN. HSE06's and rev-vdW-DF2's formation energies haven't been checked against measurements."], "members": [{"member": "Li", "r²SCAN": 0.75, "HSE06": 0.97, "rev-vdW-DF2": 0.56}, {"member": "Be", "r²SCAN": 0.32, "HSE06": 0.35, "rev-vdW-DF2": 0.08}, {"member": "B", "r²SCAN": 1.73, "HSE06": 1.71, "rev-vdW-DF2": 1.34}, {"member": "C", "r²SCAN": 4.95, "HSE06": 4.94, "rev-vdW-DF2": 4.24}, {"member": "Na", "r²SCAN": 2.03, "HSE06": 2.44}, {"member": "Mg", "r²SCAN": -0.02, "HSE06": 0.17, "rev-vdW-DF2": 0.03}, {"member": "Al", "r²SCAN": -0.32, "HSE06": -0.3, "rev-vdW-DF2": -0.34}, {"member": "Si", "r²SCAN": 1.01, "HSE06": 0.96, "rev-vdW-DF2": 0.84}, {"member": "P", "r²SCAN": 2.71, "HSE06": 2.72, "rev-vdW-DF2": 2.33}, {"member": "K", "r²SCAN": 3.25, "HSE06": 3.67, "rev-vdW-DF2": 2.81}, {"member": "Ca", "r²SCAN": 0.38, "HSE06": 0.68, "rev-vdW-DF2": 0.47}, {"member": "Sc", "note": "HSE06's value rests on elemental Sc, and a hybrid is poorly suited to a metal with partly filled d bands.", "r²SCAN": -0.63, "HSE06": -0.56, "rev-vdW-DF2": -0.39}, {"member": "Ti", "note": "The charge in mid-gap is 0 in r²SCAN, 0 in HSE06, +1 in rev-vdW-DF2. HSE06's value rests on elemental Ti, and a hybrid is poorly suited to a metal with partly filled d bands.", "r²SCAN": 0.49, "HSE06": 0.35, "rev-vdW-DF2": 0.72}, {"member": "V", "note": "HSE06's value rests on elemental V, and a hybrid is poorly suited to a metal with partly filled d bands.", "r²SCAN": 0.76, "HSE06": 0.31, "rev-vdW-DF2": 1.28}, {"member": "Cr", "note": "The charge in mid-gap is 0 in r²SCAN, −1 in HSE06, 0 in rev-vdW-DF2. HSE06's value rests on elemental Cr, and a hybrid is poorly suited to a magnetic metal.", "r²SCAN": 1.53, "HSE06": 1.5, "rev-vdW-DF2": 1.79}, {"member": "Mn", "note": "HSE06's value rests on elemental Mn, and a hybrid is poorly suited to a magnetic metal.", "r²SCAN": 0.48, "HSE06": 0.04, "rev-vdW-DF2": 1.13}, {"member": "Fe", "note": "HSE06's value rests on elemental Fe, and a hybrid is poorly suited to a magnetic metal.", "r²SCAN": 1.6, "HSE06": 1.02, "rev-vdW-DF2": 1.8}, {"member": "Co", "note": "HSE06's value rests on elemental Co, and a hybrid is poorly suited to a magnetic metal.", "r²SCAN": 1.29, "HSE06": 0.63, "rev-vdW-DF2": 1.55}, {"member": "Ni", "note": "HSE06's value rests on elemental Ni, and a hybrid is poorly suited to a magnetic metal.", "r²SCAN": 1.5, "HSE06": 1.15, "rev-vdW-DF2": 1.44}, {"member": "Cu", "r²SCAN": 1.66, "HSE06": 1.69, "rev-vdW-DF2": 1.4}, {"member": "Zn", "r²SCAN": 0.32, "HSE06": 0.4, "rev-vdW-DF2": 0.28}, {"member": "Ge", "r²SCAN": 1.14, "HSE06": 1.07, "rev-vdW-DF2": 0.94}, {"member": "Sr", "r²SCAN": 1.1, "HSE06": 1.36, "rev-vdW-DF2": 0.89}, {"member": "Y", "note": "HSE06's value rests on elemental Y, and a hybrid is poorly suited to a metal with partly filled d bands.", "r²SCAN": -0.34, "HSE06": -0.23, "rev-vdW-DF2": -0.05}, {"member": "Zr", "note": "HSE06's value rests on elemental Zr, and a hybrid is poorly suited to a metal with partly filled d bands.", "r²SCAN": 0.51, "HSE06": 0.65, "rev-vdW-DF2": 0.77}, {"member": "Nb", "note": "HSE06's value rests on elemental Nb, and a hybrid is poorly suited to a metal with partly filled d bands.", "r²SCAN": 1.69, "HSE06": 1.76, "rev-vdW-DF2": 2.13}, {"member": "Mo", "note": "HSE06's value rests on elemental Mo, and a hybrid is poorly suited to a metal with partly filled d bands.", "r²SCAN": 2.59, "HSE06": 2.73, "rev-vdW-DF2": 2.88}, {"member": "Ru", "note": "The charge in mid-gap is 0 in r²SCAN, 0 in HSE06, +1 in rev-vdW-DF2. HSE06's value rests on elemental Ru, and a hybrid is poorly suited to a metal with partly filled d bands. It was also given starting structures that our other runs suggested, which other members may have lacked.", "r²SCAN": 2.24, "HSE06": 2.09, "rev-vdW-DF2": 2.22}, {"member": "Rh", "note": "The charge in mid-gap is 0 in r²SCAN, −1 in HSE06, 0 in rev-vdW-DF2. HSE06's value rests on elemental Rh, and a hybrid is poorly suited to a metal with partly filled d bands. It was also given starting structures that our other runs suggested, which other members may have lacked.", "r²SCAN": 1.91, "HSE06": 1.67, "rev-vdW-DF2": 1.71}, {"member": "Ag", "note": "The charge in mid-gap is −2 in r²SCAN, −1 in HSE06, −2 in rev-vdW-DF2.", "r²SCAN": 2.35, "HSE06": 2.4, "rev-vdW-DF2": 2.18}, {"member": "Cd", "r²SCAN": 0.9, "HSE06": 1.02, "rev-vdW-DF2": 0.96}, {"member": "In", "r²SCAN": 0.32, "HSE06": 0.43, "rev-vdW-DF2": 0.53}, {"member": "Sn", "r²SCAN": 1.03, "HSE06": 1.01, "rev-vdW-DF2": 0.97}, {"member": "Sb", "note": "The charge in mid-gap is +1 in r²SCAN, +2 in HSE06, +1 in rev-vdW-DF2.", "r²SCAN": 2.53, "HSE06": 2.46, "rev-vdW-DF2": 2.38}, {"member": "Ba", "r²SCAN": 1.65, "HSE06": 1.89, "rev-vdW-DF2": 1.37}, {"member": "Ce", "note": "HSE06's value rests on elemental Ce, and a hybrid is poorly suited to a metal with partly filled d bands.", "r²SCAN": 0.31, "HSE06": -0.39, "rev-vdW-DF2": 0.77}, {"member": "Er", "note": "The 4f electrons of Er are held in the core, in the metal too, which may move all these values alike by some tenths of an eV. Its 4f electrons are held in the core.", "r²SCAN": -0.37, "HSE06": -0.21, "rev-vdW-DF2": -0.01}, {"member": "Hf", "note": "HSE06's value rests on elemental Hf, and a hybrid is poorly suited to a metal with partly filled d bands.", "r²SCAN": 0.61, "HSE06": 0.74, "rev-vdW-DF2": 0.86}, {"member": "Ta", "note": "HSE06's value rests on elemental Ta, and a hybrid is poorly suited to a metal with partly filled d bands.", "r²SCAN": 2.29, "HSE06": 2.4, "rev-vdW-DF2": 2.63}, {"member": "W", "note": "HSE06's value rests on elemental W, and a hybrid is poorly suited to a metal with partly filled d bands.", "r²SCAN": 3.37, "HSE06": 3.57, "rev-vdW-DF2": 3.54}, {"member": "Re", "note": "HSE06's value rests on elemental Re, and a hybrid is poorly suited to a metal with partly filled d bands.", "r²SCAN": 3.12, "HSE06": 3.19, "rev-vdW-DF2": 3.15}, {"member": "Ir", "note": "HSE06's value rests on elemental Ir, and a hybrid is poorly suited to a metal with partly filled d bands. It was also given starting structures that our other runs suggested, which other members may have lacked.", "r²SCAN": 2.34, "HSE06": 2.29, "rev-vdW-DF2": 2.18}, {"member": "Pt", "note": "HSE06's value rests on elemental Pt, and a hybrid is poorly suited to a metal with partly filled d bands.", "r²SCAN": 1.9, "HSE06": 1.9, "rev-vdW-DF2": 1.68}, {"member": "Au", "r²SCAN": 2.11, "HSE06": 2.25, "rev-vdW-DF2": 1.94}, {"member": "Pb", "r²SCAN": 1.69, "HSE06": 1.74, "rev-vdW-DF2": 1.76}, {"member": "Bi", "r²SCAN": 2.57, "HSE06": 2.65, "rev-vdW-DF2": 2.45}], "agreement": {"margin": 0.1, "all methods": {"on_each_member's_sign": {"agree": 40, "disagree": 1, "too_close_to_tell": 5}, "on_each_pair's_order": {"agree": 857, "disagree": 74, "too_close_to_tell": 104}}, "HSE06 against r²SCAN": {"on_each_member's_sign": {"agree": 43, "disagree": 1, "too_close_to_tell": 2}, "on_each_pair's_order": {"agree": 921, "disagree": 25, "too_close_to_tell": 89}, "mean_difference": -0.00152, "mean_absolute_difference_as_percent_of_the_mean_size": 11.6, "mean_absolute_difference_in_changes_between_members_as_percent_of_their_mean_size": 20.0}, "rev-vdW-DF2 against r²SCAN": {"on_each_member's_sign": {"agree": 41, "disagree": 0, "too_close_to_tell": 4}, "on_each_pair's_order": {"agree": 868, "disagree": 36, "too_close_to_tell": 86}, "mean_difference": 0.0193, "mean_absolute_difference_as_percent_of_the_mean_size": 15.9, "mean_absolute_difference_in_changes_between_members_as_percent_of_their_mean_size": 24.8}}}, {"quantity": "its charge with the Fermi level in mid-gap", "methods_and_checks": ["Each member is one guest atom in a supercell at one k-point, corrected for the cell's size, and usually by a larger cell in r²SCAN, which in narrow gaps has four. With VASP its structures were searched for in PBEsol and relaxed in r²SCAN, with rVV10 where that is named. The hybrids HSE06 and DD-RSH-CAM, in our DFT code, start mainly from those and from each other's, and r²SCAN's levels are set against HSE06's band edges, so the three aren't independent. Spin–orbit coupling is left out. Where an element has several sites, members may be on different ones. A value that isn't settled is left out, and the members' own records have further doubts. On 104 measured levels r²SCAN was 14% of the gap off on average, which passed our mark. It missed on 3d metals on a site and in Ge. On 105 measured levels HSE06 was 13% of the gap off on average, which passed our mark. It missed on 3d metals on a site, on interstitials and in Ge. On 98 measured levels DD-RSH-CAM was 16% of the gap off on average, which passed our mark. It missed on 3d metals on a site, on interstitials, in Ge, on single acceptors, on interstitial hydrogen and on 3d metals. The tests of the method as it's run here weren't blind: the calculation, and our rules for which values count, were refined after results on those cases had been seen, though nothing was fitted to them. In earlier blind tests against measurement, all three passed our mark on hydrogen and missed it on single donors, and r²SCAN passed it on 3d metals and missed it on single acceptors. In the tallies, a charge of 0 or two equal charges count as too close to tell."], "members": [{"member": "Li", "r²SCAN": -2.0, "HSE06": -2.0, "DD-RSH-CAM": -2.0}, {"member": "Be", "r²SCAN": -1.0, "HSE06": -1.0, "DD-RSH-CAM": -1.0}, {"member": "B", "r²SCAN": 0.0, "HSE06": 0.0, "DD-RSH-CAM": 0.0}, {"member": "C", "r²SCAN": 1.0, "HSE06": 1.0, "DD-RSH-CAM": 1.0}, {"member": "Na", "r²SCAN": -1.0, "HSE06": -1.0, "DD-RSH-CAM": -2.0}, {"member": "Mg", "r²SCAN": -1.0, "HSE06": -1.0, "DD-RSH-CAM": -1.0}, {"member": "Al", "r²SCAN": 0.0, "HSE06": 0.0, "DD-RSH-CAM": 0.0}, {"member": "Si", "r²SCAN": 1.0, "HSE06": 1.0, "DD-RSH-CAM": 1.0}, {"member": "P", "r²SCAN": 1.0, "HSE06": 1.0, "DD-RSH-CAM": 1.0}, {"member": "K", "r²SCAN": -1.0, "HSE06": -1.0, "DD-RSH-CAM": -1.0}, {"member": "Ca", "r²SCAN": -1.0, "HSE06": -1.0, "DD-RSH-CAM": -1.0}, {"member": "Sc", "r²SCAN": 0.0, "HSE06": 0.0, "DD-RSH-CAM": 0.0}, {"member": "Ti", "r²SCAN": 0.0, "HSE06": 0.0, "DD-RSH-CAM": 0.0}, {"member": "V", "r²SCAN": 0.0, "HSE06": 0.0, "DD-RSH-CAM": 0.0}, {"member": "Cr", "r²SCAN": 0.0, "HSE06": -1.0}, {"member": "Mn", "r²SCAN": -1.0, "HSE06": -1.0, "DD-RSH-CAM": -1.0}, {"member": "Fe", "r²SCAN": -1.0, "HSE06": -1.0, "DD-RSH-CAM": -1.0}, {"member": "Co", "r²SCAN": -1.0, "HSE06": -1.0, "DD-RSH-CAM": -1.0}, {"member": "Ni", "r²SCAN": -1.0, "HSE06": -1.0, "DD-RSH-CAM": -1.0}, {"member": "Cu", "r²SCAN": -2.0, "HSE06": -2.0, "DD-RSH-CAM": -2.0}, {"member": "Zn", "r²SCAN": -1.0, "HSE06": -1.0, "DD-RSH-CAM": -1.0}, {"member": "Ge", "r²SCAN": 1.0, "HSE06": 1.0, "DD-RSH-CAM": 1.0}, {"member": "Sr", "r²SCAN": -1.0, "HSE06": -1.0, "DD-RSH-CAM": -1.0}, {"member": "Y", "r²SCAN": 0.0, "HSE06": 0.0, "DD-RSH-CAM": 0.0}, {"member": "Zr", "r²SCAN": 1.0, "HSE06": 1.0, "DD-RSH-CAM": 1.0}, {"member": "Nb", "r²SCAN": 0.0, "HSE06": 0.0, "DD-RSH-CAM": 0.0}, {"member": "Mo", "r²SCAN": 1.0, "HSE06": 1.0, "DD-RSH-CAM": 1.0}, {"member": "Ru", "note": "It was also given starting structures that our other runs suggested, which other members may have lacked.", "r²SCAN": 0.0, "HSE06": 0.0, "DD-RSH-CAM": 0.0}, {"member": "Rh", "note": "It was also given starting structures that our other runs suggested, which other members may have lacked.", "r²SCAN": 0.0, "HSE06": -1.0, "DD-RSH-CAM": -1.0}, {"member": "Ag", "r²SCAN": -2.0, "HSE06": -1.0, "DD-RSH-CAM": -2.0}, {"member": "Cd", "r²SCAN": -1.0, "HSE06": -1.0, "DD-RSH-CAM": -1.0}, {"member": "In", "r²SCAN": 0.0, "HSE06": 0.0, "DD-RSH-CAM": 0.0}, {"member": "Sn", "r²SCAN": 1.0, "HSE06": 1.0, "DD-RSH-CAM": 1.0}, {"member": "Sb", "r²SCAN": 1.0, "HSE06": 2.0, "DD-RSH-CAM": 2.0}, {"member": "Ba", "r²SCAN": -1.0, "HSE06": -1.0, "DD-RSH-CAM": -1.0}, {"member": "Ce", "r²SCAN": 0.0, "HSE06": 0.0, "DD-RSH-CAM": 0.0}, {"member": "Er", "note": "Its 4f electrons are held in the core.", "r²SCAN": 0.0, "HSE06": 0.0, "DD-RSH-CAM": 0.0}, {"member": "Hf", "r²SCAN": 1.0, "HSE06": 1.0, "DD-RSH-CAM": 1.0}, {"member": "Ta", "r²SCAN": 0.0, "HSE06": 0.0, "DD-RSH-CAM": 0.0}, {"member": "W", "r²SCAN": 1.0, "HSE06": 1.0, "DD-RSH-CAM": 1.0}, {"member": "Re", "r²SCAN": 0.0, "HSE06": 0.0, "DD-RSH-CAM": 0.0}, {"member": "Ir", "note": "It was also given starting structures that our other runs suggested, which other members may have lacked.", "r²SCAN": 0.0, "HSE06": 0.0, "DD-RSH-CAM": 0.0}, {"member": "Pt", "r²SCAN": 0.0, "HSE06": 0.0, "DD-RSH-CAM": -1.0}, {"member": "Au", "r²SCAN": -1.0, "HSE06": -1.0, "DD-RSH-CAM": -1.0}, {"member": "Pb", "r²SCAN": 1.0, "HSE06": 1.0, "DD-RSH-CAM": 1.0}, {"member": "Bi", "r²SCAN": 1.0, "HSE06": 1.0, "DD-RSH-CAM": 1.0}], "agreement": {"all methods": {"on_each_member's_sign": {"agree": 29, "disagree": 0, "too_close_to_tell": 17}, "on_each_pair's_order": {"agree": 680, "disagree": 0, "too_close_to_tell": 355}}, "HSE06 against r²SCAN": {"on_each_member's_sign": {"agree": 29, "disagree": 0, "too_close_to_tell": 17}, "on_each_pair's_order": {"agree": 695, "disagree": 0, "too_close_to_tell": 340}, "mean_difference": 0.0, "mean_absolute_difference_as_percent_of_the_mean_size": 12.5, "mean_absolute_difference_in_changes_between_members_as_percent_of_their_mean_size": 17.1}, "DD-RSH-CAM against r²SCAN": {"on_each_member's_sign": {"agree": 29, "disagree": 0, "too_close_to_tell": 16}, "on_each_pair's_order": {"agree": 681, "disagree": 0, "too_close_to_tell": 309}, "mean_difference": -0.0444, "mean_absolute_difference_as_percent_of_the_mean_size": 12.5, "mean_absolute_difference_in_changes_between_members_as_percent_of_their_mean_size": 17.0}}}, {"quantity": "the distance from the guest to its nearest atom at that charge, in Å", "methods_and_checks": ["It is VASP's, in the first supercell, after a search in PBEsol, and wasn't checked against measurement. Each functional relaxes from the last one's structure, and stops once it's predicted to gain under 8 meV more (16 in r²SCAN, after its first step), so distances may be a few hundredths of an Å off its own minimum, or still the last one's."], "members": [{"member": "Li", "r²SCAN": 2.37}, {"member": "Be", "r²SCAN": 2.29}, {"member": "B", "r²SCAN": 2.17}, {"member": "C", "r²SCAN": 2.12}, {"member": "Na", "r²SCAN": 2.6}, {"member": "Mg", "r²SCAN": 2.51}, {"member": "Al", "r²SCAN": 2.45}, {"member": "Si", "r²SCAN": 2.4}, {"member": "P", "r²SCAN": 2.41}, {"member": "K", "r²SCAN": 2.78}, {"member": "Ca", "r²SCAN": 2.66}, {"member": "Sc", "r²SCAN": 2.57}, {"member": "Ti", "r²SCAN": 2.5}, {"member": "V", "r²SCAN": 2.46}, {"member": "Cr", "r²SCAN": 2.44}, {"member": "Mn", "r²SCAN": 2.47}, {"member": "Fe", "r²SCAN": 2.41}, {"member": "Co", "r²SCAN": 2.37}, {"member": "Ni", "r²SCAN": 2.33}, {"member": "Cu", "r²SCAN": 2.34}, {"member": "Zn", "r²SCAN": 2.41}, {"member": "Ge", "r²SCAN": 2.47}, {"member": "Sr", "r²SCAN": 2.81}, {"member": "Y", "r²SCAN": 2.68}, {"member": "Zr", "r²SCAN": 2.59}, {"member": "Nb", "r²SCAN": 2.54}, {"member": "Mo", "r²SCAN": 2.48}, {"member": "Ru", "note": "It was also given starting structures that our other runs suggested, which other members may have lacked.", "r²SCAN": 2.39}, {"member": "Rh", "note": "It was also given starting structures that our other runs suggested, which other members may have lacked.", "r²SCAN": 2.37}, {"member": "Ag", "r²SCAN": 2.48}, {"member": "Cd", "r²SCAN": 2.56}, {"member": "In", "r²SCAN": 2.58}, {"member": "Sn", "r²SCAN": 2.59}, {"member": "Sb", "r²SCAN": 2.65}, {"member": "Ba", "r²SCAN": 2.89}, {"member": "Ce", "r²SCAN": 2.72}, {"member": "Er", "note": "Its 4f electrons are held in the core.", "r²SCAN": 2.64}, {"member": "Hf", "r²SCAN": 2.57}, {"member": "Ta", "r²SCAN": 2.52}, {"member": "W", "r²SCAN": 2.47}, {"member": "Re", "r²SCAN": 2.4}, {"member": "Ir", "note": "It was also given starting structures that our other runs suggested, which other members may have lacked.", "r²SCAN": 2.37}, {"member": "Pt", "r²SCAN": 2.41}, {"member": "Au", "r²SCAN": 2.47}, {"member": "Pb", "r²SCAN": 2.66}, {"member": "Bi", "r²SCAN": 2.73}]}]}